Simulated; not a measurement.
{"formula": "ZnO", "space_group": "Fm-3m", "property": "band gap under pressure", "method": {"name": "r²SCAN, from cells of slightly less and more volume with the shape and atoms relaxed, at 0 K", "program": "dft", "known_error": "In our tests of r²SCAN on nine mostly stiff crystals without moments, the gap's dE/d ln V was on average 1.0 eV from the measured one and its dE/dP 7 meV per GPa, though a soft crystal's error per GPa can be many times that."}, "notes": ["The remaining notes are on the crystal's structure and ground state.", "A real form can lie above another if it is made at high pressure or temperature. DFT can also misrank two forms, as r²SCAN puts rutile above anatase, and hcp Co above bcc.", "The gap of an oxide of Zn, Cd, In or tetravalent Sn in r²SCAN is often half the real one."], "caution": "The crystal's structure or ground state is in some doubt; see the notes after the results.", "structure": {"cell": {"a": 4.267}, "sites": [["Zn", "4a", 0, 0, 0], ["O", "4b", 0.5, 0.5, 0.5]], "relaxed_in": "r²SCAN", "starting_structure": "a calculated one from the Materials Project"}, "values": {"gap_slope_with_pressure_meV_per_GPa": 25.5, "gap_slope_with_log_volume_eV": -4.92, "least_direct_gap_slope_with_log_volume_eV": -8.97, "hydrostatic_bulk_modulus_GPa": 193}, "measured": ["The measured bulk modulus is 191 GPa, at 300 K, by x-ray diffraction under pressure, on a polycrystal, the lower of two fits, the other giving 201 GPa (Decremps et al., Europhysics Letters, 2000).", "Crystals usually soften as they warm, so a modulus that is measured at room temperature tends to lie below the true one at 0 K.", "Measured: bulk modulus 194 GPa (powder, 300 K, high-pressure X-ray diffraction).", "Measured: bulk modulus 202.5 GPa (powder, 300 K, high-pressure X-ray diffraction).", "Measured on ZnO (wurtzite, P63mc): pressure slope of the gap 23.6 meV/GPa (powder, A-exciton ground state, micron-size particles, optical absorption).", "Measured on ZnO (wurtzite, P63mc): pressure slope of the gap 25 meV/GPa (direct gap).", "Measured on ZnO (P63mc): pressure slope of the gap 24.7 meV/GPa."], "ground_state": {"method": "r²SCAN", "program": "dft", "energy_above_hull_meV_per_atom": 103, "band_gap_eV": 1.57, "magnetic_order": "none"}, "notes_on_the_results": {"notes": ["With 2% less and more volume (steps of 0.02 in ln V), and the shape and atoms relaxed, the pressure changes by +4.03 and −3.69 GPa, which is a bulk modulus of 193 GPa.", "The r²SCAN gap changes by +100 meV when squeezed and by −97 meV when stretched, so dE/d ln V is −4.92 eV and dE/dP is 25.5 meV per GPa.", "The least direct gap changes by +182 meV when squeezed and by −177 meV when stretched, so its dE/d ln V is −8.97 eV and its dE/dP is 46.5 meV per GPa.", "The remaining notes are on the crystal's structure and ground state.", "The crystal lies 103 meV per atom above another structure of this formula, a measured one (COD 2300450) in space group P6_3mc."]}, "run_times": {"this_property": ["r²SCAN relaxation in a fixed cell, 3 runs (2 atoms, 12×12×12 k-mesh, 1 step): 1 to 2 s each on 4 vCPUs (AMD EPYC), summing to 5 s.", "r²SCAN single point with band energies, 3 runs (2 atoms, 432 k-points, bands at 51 k-points): 1 s each on 4 vCPUs (AMD EPYC), summing to 3 s.", "Together these used 32 vCPU-seconds."]}}